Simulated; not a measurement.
{"formula": "BaCu4S3", "space_group": "Pnma", "property": "band gap under pressure", "method": {"name": "r²SCAN, from cells of slightly less and more volume with the shape and atoms relaxed, at 0 K", "program": "dft", "known_error": "In our tests of r²SCAN on nine mostly stiff crystals without moments, the gap's dE/d ln V was on average 1.0 eV from the measured one and its dE/dP 7 meV per GPa, though a soft crystal's error per GPa can be many times that."}, "notes": ["The remaining notes are on the crystal's structure and ground state.", "r²SCAN puts Cu's and Ag's filled d levels too high, so such a compound's gap is typically 0.6 to 1.1 eV too narrow, and can close."], "caution": "Some of these results are doubtful; see the notes after them.", "values": {"gap_slope_with_pressure_meV_per_GPa": null, "gap_slope_with_log_volume_eV": null, "least_direct_gap_slope_with_log_volume_eV": null, "hydrostatic_bulk_modulus_GPa": 49.8}, "structure": {"cell": {"a": 10.302, "b": 4.007, "c": 14.156}, "sites": [["Ba", "4c", 0.2446, 0.25, 0.0004], ["Cu", "4c", 0.0344, 0.25, 0.3587], ["Cu", "4c", 0.185, 0.25, 0.748], ["Cu", "4c", 0.4355, 0.25, 0.7528], ["Cu", "4c", 0.4684, 0.25, 0.3496], ["S", "4c", 0.0599, 0.25, 0.6105], ["S", "4c", 0.248, 0.25, 0.3144], ["S", "4c", 0.4492, 0.25, 0.5983]], "relaxed_in": "r²SCAN", "starting_structure": "a measured one from the Crystallography Open Database"}, "ground_state": {"method": "r²SCAN", "program": "dft", "energy_above_hull_meV_per_atom": 10, "band_gap_eV": 0.94, "magnetic_order": "none"}, "notes_on_the_results": {"notes": ["With 2% less and more volume (steps of 0.02 in ln V), and the shape and atoms relaxed, the pressure changes by +1.03 and −0.96 GPa, which is a bulk modulus of 49.8 GPa. Each 1% of volume changes a by 0.31%, b by 0.21% and c by 0.48%.", "The r²SCAN gap changes by −110 meV when squeezed and by +85 meV when stretched. Those make no single slope. The squeezed side alone gives a dE/d ln V of 5.50 eV and the stretched side 4.24, and neither counts as a result.", "The least direct gap changes by −110 meV when squeezed and by +85 meV when stretched. Those make no single slope. The squeezed side alone gives a dE/d ln V of 5.50 eV and the stretched side 4.24, and neither counts as a result.", "Its elastic constants didn't settle whether the structure is mechanically stable, and these results are for it with its symmetry kept.", "The remaining notes are on the crystal's structure and ground state.", "The crystal's relaxation moved far from the starting structure.", "Its cell's c ends 7% longer than in the measured structure from which it began, which is beyond the usual error."]}, "run_times": {"this_property": ["r²SCAN relaxation in a fixed cell, 8 runs (32 atoms, 72 k-points): from 25 s (3 steps) to 61 s (6 steps) on 16 vCPUs, summing to 4.9 min.", "r²SCAN single point with band energies, 3 runs (32 atoms): from 16 s (20 k-points, bands at 50 k-points) to 47 s (48 k-points, bands at 27 k-points) on 16 vCPUs, summing to 93 s.", "Together these used 1.7 vCPU-hours."]}}